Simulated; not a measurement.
{"formula": "Ca2RhIrGe2", "space_group": "Ibam", "property": "plasma frequency and Fermi velocity", "method": {"name": "r²SCAN", "program": "The DFT code and BoltzTraP2 26.3.1", "known_error": "In our tests on 28 metals, its plasma frequencies missed the measured ones by 13% in the median and were mostly too high, most of all in the magnets Fe and FeSn, at 1.7 and 2.6 times the measured."}, "notes": ["BoltzTraP2 interpolated the bands from 7406 irreducible k-points. The sums over the Fermi surface are at 300 K, without spin–orbit coupling. The plasma frequency is Drude's, unscreened. All electrons are taken to have one mean free path λ, which isn't calculated. Correlations that make electrons heavier are left out."], "values": {"plasma_frequency_eV": 2.84, "rms_fermi_velocity_1e5_m_per_s": 3.78, "resistivity_times_mean_free_path_1e-16_ohm_m2": 24.7, "lowest_plasma_frequency_eV": 2.72, "highest_plasma_frequency_eV": 2.92, "resistivity_times_mean_free_path_along_best_axis_1e-16_ohm_m2": 23.5, "resistivity_times_mean_free_path_along_worst_axis_1e-16_ohm_m2": 26.3}, "structure": {"cell": {"a": 5.923, "b": 13.826, "c": 5.921}, "sites": [["Ca", "8j", 0.2474, 0.1615, 0], ["Rh", "4a", 0, 0, 0.25], ["Ir", "4b", 0.5, 0, 0.25], ["Ge", "8j", 0.2479, 0.4, 0]], "relaxed_in": "r²SCAN", "starting_structure": "a calculated one from the Alexandria database"}, "ground_state": {"method": "r²SCAN", "program": "dft", "energy_above_hull_meV_per_atom": 31, "magnetic_order": "none"}, "notes_on_the_results": {"notes": ["The plasma frequency is 2.92 eV along b, 2.88 along c and 2.72 along a, with a root mean square of 2.84. On their own k-mesh, these sums have 0.44 states per eV and atom at the Fermi level.", "The resistivity times λ is 23.5 × 10⁻¹⁶ Ω m² along c, 24.4 along b and 26.3 along a, with a harmonic mean of 24.7."]}, "run_times": {"this_property": ["r²SCAN single point with band energies, 17 runs (12 atoms, 200 k-points): from 13 s (bands at 59 k-points) to 47 s (bands at 1,234 k-points) on 16 vCPUs (AMD EPYC), summing to 9.7 min.", "BoltzTraP2, band interpolation and Boltzmann transport, 5 runs (12 atoms, 6 bands): from 2 s (59 irreducible k-points) to 39 s (2,573 irreducible k-points) on 4 vCPUs (AMD EPYC), summing to 53 s.", "BoltzTraP2, band interpolation and Boltzmann transport (12 atoms, 6 bands, 7,406 irreducible k-points): 3.0 min on 32 vCPUs (Intel Xeon).", "Together these used 4.2 vCPU-hours."]}}